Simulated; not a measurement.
{"formula": "NdRu2Ge2", "space_group": "I4/mmm", "property": "Bader charges", "method": {"name": "r²SCAN, with Bader's analysis of the density", "program": "our DFT code", "known_error": "In our tests on ten compounds of lanthanides with 4f in the core, our DFT code's charge on the lanthanide was 0.03 to 0.08 e higher than VASP's, and no other element's differed by more."}, "notes": ["A Bader charge is not an oxidation state: in a salt it's usually smaller, and in an alloy it also counts how the atoms share the space.", "Our own script averages the atoms' charges, and gives any maximum of the density on a bond between two like atoms of a non-metal or metalloid to those atoms.", "Electrons between the atoms, as in an electride, count as an atom's unless the density has a maximum there.", "The remaining notes are on the crystal's structure and ground state.", "Nd is calculated as trivalent, with its 4f electrons held in the core, so their moment and levels are left out. Its PAW file is pslibrary's, regenerated with an added f projector that was set by agreement with VASP."], "values": {"mean_charges_e": {"Nd": 1.64, "Ru": -0.61, "Ge": -0.21}, "mean_basin_volumes_Å3": {"Nd": 19.4, "Ru": 18.9, "Ge": 17.1}}, "structure": {"cell": {"a": 4.275, "c": 10.003}, "sites": [["Nd", "2a", 0, 0, 0], ["Ru", "4d", 0, 0.5, 0.25], ["Ge", "4e", 0, 0, 0.366]], "relaxed_in": "r²SCAN", "starting_structure": "a calculated one from the Materials Project"}, "ground_state": {"method": "r²SCAN", "program": "our DFT code", "energy_above_hull_meV_per_atom": 0, "magnetic_order_without_4f_moments": "none"}, "run_times": {"this_property": ["Our DFT code, r²SCAN single point with Bader charges (5 atoms, 972 k-points): 19 s on 4 vCPUs (AMD EPYC)."]}}